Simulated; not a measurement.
{"about": "The threshold displacement energy is the least kinetic energy that one atom of a crystal has to be given for a defect to be left behind. It decides which ions and electrons damage the crystal in plasma etching, ion implantation and electron microscopy, and it depends strongly on the direction of the kick.", "case": "Mg, bonded to 6 O, in MgO (rock salt structure), kicked in one direction (random direction 2, along [−1 −0.15 0.14], 12° from pointing at a bonded neighbour)", "series": ["Displacing Mg, bonded to 6 O, in MgO (rock salt structure), as the kick's direction (indexed in cubic axes) changes", "Displacing an atom A, bonded to 6 X, in crystals AX of the rock salt structure, with the kick's direction fixed (random direction 2, along [−1 −0.15 0.14], 12° from pointing at a bonded neighbour), as the crystal changes"], "method": "Born–Oppenheimer molecular dynamics in r²SCAN, in VASP (plane waves to 400 eV, the PAW files Mg, O_GW_new, the Γ point alone, no spin, and Gaussian smearing of 0.1 eV), in a cell of 184 atoms at the lattice constants of r²SCAN. One atom of the relaxed crystal is given the kick, and our own velocity Verlet integrator moves the atoms on VASP's forces. Friction on the half of the atoms that lie farthest from the kick stands in for the rest of the crystal. A trajectory ends once every atom is back on a site of its own element, though not necessarily its first one, or once the damage has stopped changing. What is left is then relaxed, and counts as damage if an atom is still out of place and the cell lies over 0.5 eV above the perfect one. The kick is raised in strides of 20%, or more while no atom gets far, and the first stride that leaves damage is halved. Where an atom first went over 1.8 bonds and came back, at under two thirds of the threshold, the kicks 9.5% on either side are tried too.", "limits": "The nuclei are classical and start at rest, with no thermal or zero-point motion, which would blur the threshold. The electrons stay in their lowest state without spin, so excited states and doping play no part. The cell as a whole is neutral, though a vacancy and an interstitial in it can take opposite charges. Damage counts as lasting if it's still there at the end, however small the barrier to its healing, so much of it may not survive at room temperature. A stronger kick doesn't always leave more damage, and a narrow window of damage can be missed between the kicks that were tried, or below them.", "tests_of_the_method": "The cell's size, the friction and the rules for ending a trajectory were tested without DFT, on 180 thresholds in eight classical models of Si, diamond, SiC, GaN, CdTe, quartz and MgO, against longer runs in cells of about 4,000 atoms with no friction, and with the damage relaxed in both. Of the thresholds for any damage, 60% were the same and 86% within 20%, but 8% differed by over a factor of 1.5, and those for a vacancy and an interstitial did about as well. In the same models a search in steps of 9.5% found a lower window of damage in a tenth of the cases, a median 30% lower. The PAW files' errors at short range are from two free atoms' energy in r²SCAN, in VASP at 400 eV, less that with all electrons, in PySCF. Of 24 relaxed vacancy–interstitial pairs that were drawn at random (in Al2O3, AlN, GaAs, Ge, MgO, Si3N4, SiC, SiGe, SiO2), and run for 0.5 ps at about 250 K, 24 lasted. ", "lab_check": "In oxides this method missed its check against measurements. It sets r²SCAN's least threshold for a vacancy and an interstitial, over 10 to 16 directions, against one study's least threshold for each atom, as measured by irradiation with electrons: Al in Al2O3, 16.4 against 18 eV (−9%, Radiation Effects 74, 181 (1983)); O in Al2O3, 21.6 against 76 eV (−72%, Radiation Effects 74, 181 (1983)); O in MgO, 19.7 against 49 eV (−60%, J. Chem. Phys. 90, 807 (1989)). Other measurements for O in Al2O3 run from 40 to 90 eV. The median error is 60%, against a pass mark of 25%. Of the 3 pairs whose measured values differ by a factor of 1.5 or more, 3 are in the right order, against a mark of 80%, and the error in their log ratios is 81% of those ratios' size, against a mark of 50%. That is 3 of the 6 atoms that were planned, and the rest were left out for their cost and their little use in chips. Our damage may be among any element and has to last only a picosecond or less, whereas a measurement is put down to one element, and sees only defects that last far longer. The cause of the miss isn't known. These lowest pairs were each run for 0.5 ps at about 280 K and at 890 K. That of O in Al2O3 healed in one of its two runs, but the next lowest, at 23.7 eV, lasted, as did the other two.", "crystal_in_r²SCAN": {"name": "MgO (rock salt structure)", "axes_in_which_directions_are_indexed_Å": {"a": [4.195, 0.0, 0.0], "b": [0.0, 4.195, 0.0], "c": [0.0, 0.0, 4.195]}, "volume_per_atom_Å³": 9.23, "masses_Da": {"Mg": 24.3, "O": 16.0}, "shortest_distance_between_the_supercell's_images_Å": 12.9, "the_struck_atom's_bonds_Å": {"O": [2.1, 2.1, 2.1, 2.1, 2.1, 2.1]}, "the_struck_atom's_Bader_charge": 1.66, "mean_Bader_charges": {"Mg": 1.66, "O": -1.66}}, "direction": {"name": "random direction 2, along [−1 −0.15 0.14], 12° from pointing at a bonded neighbour", "unit_vector": [-0.979, -0.15, 0.139], "atoms_near_its_line": [{"element": "O", "ahead_Å": 0.29, "aside_Å": 2.08}, {"element": "O", "ahead_Å": 0.32, "aside_Å": 2.07}, {"element": "O", "ahead_Å": 2.05, "aside_Å": 0.43}, {"element": "Mg", "ahead_Å": 2.35, "aside_Å": 1.82}, {"element": "Mg", "ahead_Å": 2.37, "aside_Å": 1.79}, {"element": "Mg", "ahead_Å": 4.11, "aside_Å": 0.86}, {"element": "O", "ahead_Å": 4.4, "aside_Å": 1.63}, {"element": "O", "ahead_Å": 4.42, "aside_Å": 1.56}, {"element": "Mg", "ahead_Å": 4.71, "aside_Å": 2.04}]}, "threshold_displacement_energy_in_r²SCAN": {"for_any_lasting_damage": {"eV": 77.5, "between_eV": [74.0, 81.0]}, "for_a_vacancy_and_an_interstitial": {"eV": 77.5, "between_eV": [74.0, 81.0]}, "about": "Each is the middle of the two kicks that it lies between. The second needs an empty site: one that is left over when as many sites as possible are each given an atom of their own, within 0.8 of their shortest bond, or 0.65 for an atom of another element that has a nearer site. The second is usually sought up to three times the first, or 153 eV. The first also counts switched bonds and swapped atoms, if they cost over 0.5 eV. Either counts damage among any of the crystal's elements, and not only the struck one."}, "kicks_tried_in_r²SCAN": [{"kick_eV": 11.9, "outcome": "no damage: the crystal healed", "farthest_move_of_the_struck_atom_Å": 0.99, "most_kinetic_energy_of_another_atom_eV": 5.0, "fs": 42, "steps": 23, "drift_in_energy_as_percent_of_the_kick": 1.2}, {"kick_eV": 17.2, "outcome": "no damage: the crystal healed", "farthest_move_of_the_struck_atom_Å": 1.14, "most_kinetic_energy_of_another_atom_eV": 8.0, "fs": 53, "steps": 31, "drift_in_energy_as_percent_of_the_kick": 0.8}, {"kick_eV": 24.8, "outcome": "no damage: the crystal healed", "farthest_move_of_the_struck_atom_Å": 1.35, "most_kinetic_energy_of_another_atom_eV": 12.4, "fs": 76, "steps": 44, "drift_in_energy_as_percent_of_the_kick": 0.5}, {"kick_eV": 35.7, "outcome": "no damage: the crystal healed", "farthest_move_of_the_struck_atom_Å": 1.66, "most_kinetic_energy_of_another_atom_eV": 18.7, "fs": 94, "steps": 58, "drift_in_energy_as_percent_of_the_kick": 0.6}, {"kick_eV": 42.8, "outcome": "no damage: the crystal healed", "farthest_move_of_the_struck_atom_Å": 1.85, "most_kinetic_energy_of_another_atom_eV": 23.0, "fs": 98, "steps": 64, "drift_in_energy_as_percent_of_the_kick": 0.4}, {"kick_eV": 51.4, "outcome": "no damage: the crystal healed", "farthest_move_of_the_struck_atom_Å": 2.07, "most_kinetic_energy_of_another_atom_eV": 27.7, "fs": 99, "steps": 67, "drift_in_energy_as_percent_of_the_kick": 0.1}, {"kick_eV": 61.6, "outcome": "no damage: the crystal healed", "farthest_move_of_the_struck_atom_Å": 2.3, "most_kinetic_energy_of_another_atom_eV": 33.7, "fs": 103, "steps": 70, "drift_in_energy_as_percent_of_the_kick": 0.0}, {"kick_eV": 74.0, "outcome": "no damage: the crystal healed", "farthest_move_of_the_struck_atom_Å": 2.69, "most_kinetic_energy_of_another_atom_eV": 40.7, "fs": 137, "steps": 99, "drift_in_energy_as_percent_of_the_kick": 0.3}, {"kick_eV": 81.0, "outcome": "damage (empty sites: 1 Mg; atoms between sites or sharing one: 1 Mg)", "farthest_move_of_the_struck_atom_Å": 4.7, "most_kinetic_energy_of_another_atom_eV": 44.4, "stored_energy_eV": 9.4, "fs": 585, "steps": 232, "drift_in_energy_as_percent_of_the_kick": 0.5}, {"kick_eV": 88.7, "outcome": "damage (empty sites: 1 Mg; atoms between sites or sharing one: 2 Mg)", "farthest_move_of_the_struck_atom_Å": 5.16, "most_kinetic_energy_of_another_atom_eV": 48.3, "stored_energy_eV": 10.04, "fs": 383, "steps": 181, "drift_in_energy_as_percent_of_the_kick": 0.2}], "course_of_the_weakest_damaging_kick_in_r²SCAN": {"kick_eV": 81.0, "columns": ["fs", "the struck atom's distance from its site, Å", "its kinetic energy, eV", "the cell's potential energy, eV"], "rows": [[3.11, 0.78, 72.51, 8.2], [4.47, 1.09, 53.68, 23.95], [7.07, 1.49, 19.77, 23.38], [10.05, 1.77, 14.49, 32.34], [15.16, 2.2, 9.69, 26.78], [22.86, 2.67, 2.08, 39.01], [34.13, 2.96, 1.18, 46.94], [52.39, 3.17, 0.69, 52.99], [76.65, 2.99, 0.49, 49.4], [114.34, 2.95, 1.62, 39.84], [173.14, 3.48, 0.05, 34.66], [257.46, 4.37, 0.06, 27.28], [386.69, 4.62, 0.36, 19.83], [577.93, 4.51, 0.02, 15.7]], "highest_potential_energy": {"eV": 57.11, "as_percent_of_the_kick": 71, "fs": 58.0, "the_struck_atom's_distance_from_its_site_Å": 3.18}, "most_kinetic_energy_of_another_atom": {"element": "O", "eV": 44.36, "fs": 8.1}, "closest_approaches_Å": {"Mg–Mg": 1.71, "Mg–O": 1.05, "O–O": 1.52}, "error_of_the_PAW_files_for_two_free_atoms_that_close_as_percent_of_the_kick": {"Mg–Mg": -0.1, "Mg–O": 0.7, "O–O": 0.1}}, "what_it_leaves_in_r²SCAN": {"kick_eV": 81.0, "the_struck_atom_ends": "on another site of its own element, 4.4 Å from its start", "empty_sites": [{"element": "Mg", "from_the_struck_atom's_site_Å": 0.0}], "atoms_out_of_place": 1, "those_atoms": [{"atom": "another Mg (number 162)", "moved_Å": 1.8, "nearest_site": "Mg", "from_that_site_Å": 1.7, "from_the_nearest_empty_site_or_its_periodic_image_Å": 3.62, "neighbours_Å": [["O", 1.82], ["O", 1.83], ["O", 1.83], ["O", 1.84], ["Mg", 2.23], ["Mg", 2.26], ["Mg", 2.3], ["Mg", 2.3]]}], "atoms_that_took_a_like_atom's_site": 1, "stored_energy_eV": 9.4, "stored_as_percent_of_the_kick": 12}, "energies_by_method": {"about": "Single points in VASP, without spin, on the r²SCAN structures from the kick of 81.0 eV, each less the perfect cell's energy in the same method. They show how far the methods agree on the energies behind the threshold, and aren't thresholds themselves.", "potential_energy_of_its_highest_frame": {"r²SCAN": {"eV": 57.11}, "PBEsol": {"eV": 54.84, "percent_over_r²SCAN": -4.0}, "RPBE": {"eV": 57.76, "percent_over_r²SCAN": 1.1}, "HSE06": {"eV": 56.82, "percent_over_r²SCAN": -0.5}, "with_other_settings": {"r²SCAN on four k-points": {"eV": 57.07, "percent_over_r²SCAN": -0.1}}, "the_methods_agree_on_its_sign": true}, "energy_stored_in_the_relaxed_damage": {"r²SCAN": {"eV": 9.4}, "PBEsol": {"eV": 9.26, "percent_over_r²SCAN": -1.5}, "RPBE": {"eV": 9.7, "percent_over_r²SCAN": 3.1}, "HSE06": {"eV": 9.27, "percent_over_r²SCAN": -1.4}, "with_other_settings": {"r²SCAN on four k-points": {"eV": 9.4, "percent_over_r²SCAN": 0.0}}, "the_methods_agree_on_its_sign": true}, "spin": "In r²SCAN, a start from parallel moments on the atoms around the damage finds no lower state with spin."}, "projectiles_from_r²SCAN's_threshold_for_any_damage": {"about": "The least energy with which each could hand a free atom of this element 77.5 eV, in one head-on collision. These aren't a real ion's thresholds: it loses energy on its way in and pushes on several atoms at once, but in a compound can hand on more by way of another element's atom.", "ions_eV": {"H": 507.0, "He": 160.0, "B": 90.9, "F": 78.7, "Ar": 82.4, "As": 105.0, "Xe": 147.0}, "electron_keV": 556.0}, "further_tests": ["In one r²SCAN trajectory at about 270 K, the relaxed damage from the kick of 81.0 eV was still there after 0.5 ps."], "structures": {"about": "Lengths are in Å, positions are Cartesian, and atoms are counted from 0.", "primitive_cell": {"symbols": ["Mg", "O"], "cell": [[0.0, 2.0975, 2.0975], [2.0975, 0.0, 2.0975], [2.0975, 2.0975, 0.0]], "positions": [[0.0, 0.0, 0.0], [2.0975, 2.0975, 2.0975]]}, "struck_atom_of_the_primitive_cell": 0, "supercell_in_primitive_vectors": [[5, -2, -3], [3, 3, -2], [4, -2, 2]], "struck_atom_of_the_supercell": {"number": 0, "starts_at": [0.0, 0.0, 0.0]}, "supercell_after_the_kick_of_81.0_eV": {"symbols": ["Mg", "O", "Mg", "O", "Mg", "O", "Mg", "O", "Mg", "O", "Mg", "O", "Mg", "O", "Mg", "O", "Mg", "O", "Mg", "O", "Mg", "O", "Mg", "O", "Mg", "O", "Mg", "O", "Mg", "O", "Mg", "O", "Mg", "O", "Mg", "O", "Mg", "O", "Mg", "O", "Mg", "O", "Mg", "O", "Mg", "O", "Mg", "O", "Mg", "O", "Mg", "O", "Mg", "O", "Mg", "O", "Mg", "O", "Mg", "O", "Mg", "O", "Mg", "O", "Mg", "O", "Mg", "O", "Mg", "O", "Mg", "O", "Mg", "O", "Mg", "O", "Mg", "O", "Mg", "O", "Mg", "O", "Mg", "O", "Mg", "O", "Mg", "O", "Mg", "O", "Mg", "O", "Mg", "O", "Mg", "O", "Mg", "O", "Mg", "O", "Mg", "O", "Mg", "O", "Mg", "O", "Mg", "O", "Mg", "O", "Mg", "O", "Mg", "O", "Mg", "O", "Mg", "O", "Mg", "O", "Mg", "O", "Mg", "O", "Mg", "O", "Mg", "O", "Mg", "O", "Mg", "O", "Mg", "O", "Mg", "O", "Mg", "O", "Mg", "O", "Mg", "O", "Mg", "O", "Mg", "O", "Mg", "O", "Mg", "O", "Mg", "O", "Mg", "O", "Mg", "O", "Mg", "O", "Mg", "O", "Mg", "O", "Mg", "O", "Mg", "O", "Mg", "O", "Mg", "O", "Mg", "O", "Mg", "O", "Mg", "O", "Mg", "O", "Mg", "O", "Mg", "O", "Mg", "O"], "cell": [[-10.4877, 4.1951, 6.2926], [2.0975, 2.0975, 12.5853], [0.0, 12.5853, 4.1951]], "positions": [[-4.4, 0.3, -0.3], [2.12, 2.11, 2.1], [0.07, 2.11, 2.04], [2.1, 4.19, 4.2], [0.0, 6.29, 2.1], [2.13, 8.36, 4.2], [-2.09, 2.14, 4.23], [0.0, 4.2, 6.29], [0.01, 4.19, 4.2], [2.1, 6.29, 6.3], [0.01, 2.11, 6.3], [2.1, 4.21, 8.38], [-4.19, 4.2, 4.19], [-2.1, 6.3, 6.29], [-2.09, 6.28, 4.19], [0.0, 8.39, 6.3], [0.07, 8.33, 4.2], [2.12, 10.48, 6.29], [-2.09, 4.21, 6.29], [-0.01, 6.3, 8.39], [0.01, 6.29, 6.3], [2.1, 8.39, 8.39], [0.02, 4.19, 8.39], [2.09, 6.31, 10.47], [-6.27, 4.19, 6.29], [-4.19, 6.28, 8.4], [-4.2, 6.27, 6.29], [-2.11, 8.4, 8.38], [-2.08, 8.37, 6.29], [0.0, 10.48, 8.4], [0.07, 10.55, 6.23], [2.13, 12.59, 8.42], [-4.2, 4.19, 8.38], [-2.1, 6.32, 10.47], [-2.09, 6.3, 8.38], [0.0, 8.4, 10.48], [0.01, 8.4, 8.38], [2.1, 10.48, 10.48], [-2.09, 4.27, 10.41], [-0.02, 6.31, 12.58], [0.02, 6.3, 10.49], [2.09, 8.39, 12.58], [0.07, 4.19, 12.57], [2.1, 6.31, 14.7], [-8.47, 6.2, 6.29], [-6.29, 8.4, 8.39], [-6.39, 8.3, 6.29], [-4.21, 10.46, 8.46], [-4.52, 10.18, 6.6], [-2.09, 12.59, 8.41], [-1.77, 12.8, 6.44], [0.0, 14.7, 8.41], [-8.4, 4.2, 8.33], [-6.28, 6.3, 10.49], [-6.3, 6.27, 8.39], [-4.19, 8.38, 10.51], [-4.19, 8.32, 8.47], [-2.1, 10.49, 10.49], [-2.07, 10.49, 8.41], [0.01, 12.58, 10.5], [0.07, 12.59, 8.45], [2.1, 14.69, 10.48], [-6.3, 4.2, 10.48], [-4.2, 6.31, 12.59], [-4.2, 6.29, 10.5], [-2.1, 8.4, 12.59], [-2.09, 8.39, 10.49], [0.0, 10.48, 12.58], [0.01, 10.48, 10.49], [2.11, 12.57, 12.56], [-4.25, 4.26, 12.59], [-2.09, 6.3, 14.68], [-2.09, 6.32, 12.58], [0.0, 8.39, 14.68], [0.0, 8.39, 12.58], [2.1, 10.47, 14.67], [-2.1, 4.22, 14.69], [0.0, 6.3, 16.78], [0.01, 6.3, 14.68], [2.1, 8.38, 16.79], [-8.4, 8.38, 8.39], [-6.29, 10.48, 10.51], [-6.38, 10.49, 8.47], [-4.19, 12.58, 10.49], [-4.2, 12.6, 8.42], [-2.1, 14.69, 10.49], [-8.39, 6.29, 10.49], [-6.29, 8.4, 12.59], [-6.3, 8.38, 10.5], [-4.19, 10.49, 12.59], [-4.2, 10.48, 10.52], [-2.1, 12.58, 12.58], [-2.09, 12.59, 10.5], [-0.01, 14.68, 12.56], [-6.3, 6.31, 12.59], [-4.19, 8.4, 14.69], [-4.2, 8.39, 12.6], [-2.1, 10.49, 14.68], [-2.1, 10.49, 12.58], [0.01, 12.58, 14.65], [0.02, 12.59, 12.57], [2.09, 14.67, 14.54], [-4.21, 6.3, 14.7], [-2.09, 8.39, 16.78], [-2.1, 8.39, 14.68], [0.0, 10.47, 16.77], [0.01, 10.45, 14.64], [2.2, 12.42, 16.76], [-8.4, 12.59, 8.4], [-6.27, 14.66, 10.48], [-6.29, 14.69, 8.4], [-4.18, 16.78, 10.48], [-8.39, 10.48, 10.51], [-6.29, 12.58, 12.59], [-6.3, 12.59, 10.5], [-4.2, 14.68, 12.57], [-4.2, 14.68, 10.49], [-2.1, 16.8, 12.57], [-8.39, 8.39, 12.59], [-6.29, 10.49, 14.69], [-6.3, 10.49, 12.6], [-4.2, 12.59, 14.68], [-4.2, 12.58, 12.58], [-2.13, 14.7, 14.6], [-2.09, 14.69, 12.56], [-0.02, 16.78, 14.68], [-8.38, 6.3, 14.66], [-6.3, 8.38, 16.78], [-6.31, 8.38, 14.7], [-4.21, 10.48, 16.79], [-4.21, 10.48, 14.69], [-2.19, 12.52, 16.78], [-2.1, 12.58, 14.66], [-0.22, 14.69, 16.77], [0.07, 14.69, 14.68], [2.08, 16.91, 16.79], [-6.35, 6.29, 16.84], [-4.18, 8.38, 18.88], [-4.21, 8.37, 16.78], [-2.11, 10.42, 18.9], [-2.11, 10.45, 16.77], [0.02, 12.6, 18.87], [0.33, 12.44, 16.56], [2.19, 14.7, 19.05], [-8.4, 14.75, 10.48], [-6.27, 16.78, 12.6], [-8.39, 12.59, 12.58], [-6.3, 14.68, 14.68], [-6.3, 14.69, 12.57], [-4.19, 16.78, 14.69], [-8.39, 10.48, 14.69], [-6.3, 12.59, 16.78], [-6.31, 12.58, 14.68], [-4.22, 14.7, 16.76], [-4.25, 14.68, 14.62], [-2.13, 16.86, 16.76], [-8.39, 8.32, 16.84], [-6.31, 10.49, 18.88], [-6.32, 10.47, 16.78], [-4.28, 12.56, 18.9], [-4.24, 12.57, 16.77], [-2.18, 14.68, 18.94], [-1.18, 13.59, 17.87], [0.01, 16.81, 18.89], [-8.39, 14.69, 14.67], [-6.29, 16.79, 16.78], [-8.39, 12.59, 16.77], [-6.29, 14.68, 18.87], [-6.31, 14.69, 16.77], [-4.19, 16.78, 18.87], [-8.4, 10.5, 18.87], [-6.31, 12.58, 20.99], [-6.33, 12.58, 18.88], [-4.2, 14.67, 20.98], [-4.24, 14.69, 18.89], [-2.09, 16.78, 20.97], [-8.37, 16.78, 16.79], [-6.28, 18.88, 18.86], [-8.39, 14.69, 18.88], [-6.27, 16.77, 20.96], [-6.29, 16.8, 18.88], [-4.17, 18.87, 20.96], [-8.31, 16.84, 20.96], [-6.14, 18.87, 23.07]]}}, "run_times": ["r²SCAN relaxation of the crystal's own cell in VASP (2 atoms): 17 s on 16 vCPUs (AMD EPYC).", "r²SCAN relaxation in VASP (184 atoms): 409 s on 32 vCPUs (AMD EPYC).", "a leg of a r²SCAN trajectory in VASP, 16 runs (184 atoms): 354 to 3,699 s each on 32 vCPUs (AMD EPYC, Intel Xeon).", "r²SCAN relaxation after a trajectory, in VASP, 2 runs (184 atoms): 660 to 699 s each on 32 vCPUs (AMD EPYC).", "single points in VASP (r²SCAN, PBEsol, RPBE), 3 runs (184 atoms): 169 to 234 s each on 32 vCPUs (AMD EPYC, Intel Xeon).", "single point in VASP (r²SCAN), 4 runs (184 atoms): 197 to 385 s each on 32 vCPUs (AMD EPYC, Intel Xeon).", "single points in VASP (r²SCAN, HSE06), 3 runs (184 atoms): 754 to 1,138 s each on 32 vCPUs (AMD EPYC, Intel Xeon).", "r²SCAN single point in VASP, with Bader's charges by critic2 (184 atoms): 137 s on 32 vCPUs (AMD EPYC)."]}